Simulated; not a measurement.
{"formula": "H6Si2O", "space_group": "P2_12_12_1", "property": "refractive index and optical absorption", "method": {"name": "r²SCAN+rVV10 by independent particles, moved to HSE06's gap, without excitons, local fields, phonons or spin–orbit coupling", "program": "dft", "known_error": "In our tests on three crystals of molecules or rare-gas atoms the refractive index was 6 to 9% too high, partly because their relaxed cells are denser than the measured ones."}, "notes": ["The onsets rest on HSE06's gap, which is too narrow in such crystals, and leave out excitons, which lower a real edge and so take back much of that error, or reverse it. In our two tests, that gap lay 0.3 and 0.4 eV above the measured edge of absorption.", "Coordinates of k are in the reciprocal axes of the conventional cell.", "The remaining notes are on the crystal's structure and ground state.", "In a crystal of molecules, the gap in r²SCAN+rVV10 was typically 35 to 45% narrower than by G₀W₀ in our tests."], "values": {"refractive_index_at_long_wavelengths": 1.58, "electronic_permittivity": 2.49, "refractive_index_at_589_nm": 1.6, "refractive_index_at_589_nm_by_polarisation": {"along a": 1.59, "along b": 1.6, "along c": 1.59}, "birefringence_at_long_wavelengths": 0.01, "birefringence_at_589_nm": 0.01, "abbe_number": 45, "onset_of_direct_absorption_at_1_per_μm_eV": 6.8, "onset_above_band_gap_eV": 0.17, "onset_of_direct_absorption_at_10_per_μm_eV": 7.46, "direct_absorption_at_589_nm_per_μm": 0, "efficiency_of_an_ideal_solar_cell_0.5_μm_thick_by_direct_absorption_percent": 0.0}, "structure": {"cell": {"a": 4.499, "b": 7.551, "c": 12.45}, "sites": [["H", "4a", 0.0911, 0.2103, 0.3429], ["H", "4a", 0.0382, 0.1542, 0.5611], ["H", "4a", 0.0594, -0.013, 0.963], ["H", "4a", -0.0019, 0.8466, 0.5082], ["H", "4a", 0.2109, 0.4004, 0.1907], ["H", "4a", 0.2846, 0.7718, 0.2919], ["Si", "4a", 0.0369, 0.2451, 0.2275], ["Si", "4a", 0.2054, 0.9874, 0.5449], ["O", "4a", 0.1463, 0.0692, 0.1601]], "relaxed_in": "r²SCAN+rVV10", "starting_structure": "a measured one from the Crystallography Open Database"}, "ground_state": {"method": "r²SCAN+rVV10", "program": "dft", "energy_above_hull_meV_per_atom": 53, "magnetic_order": "none"}, "notes_on_the_results": {"notes": ["Every transition is moved up by 0.94 eV, which makes the least direct gap 6.76 eV, as in HSE06. The band gap in HSE06 is 6.63 eV, and without phonons nothing is absorbed between the two.", "The transition across r²SCAN+rVV10's least direct gap, at a point near k = (0.15, 0, 0.33), is weak: its Kane energy 2|p|²/m is 0.14 eV, as a mean over polarisations (0.03 along a, 0.05 along b and 0.33 along c). That is summed over the 2 transitions within about 0.03 eV of the lowest. The first transition at that point whose mean Kane energy is 1 eV or more lies 1.11 eV higher.", "The polarisations' onsets lie close together: their spread, from where one reaches 1 per μm to where all do, is 0.07 eV.", "Up to 14 eV, the mean ε₂, smoothed by 0.1 eV, has a peak of 4.9 at 10.1 eV.", "The remaining notes are on the crystal's structure and ground state.", "Its volume ends 10% smaller than in the measured structure from which it began. The calculation leaves out thermal and zero-point expansion."]}, "run_times": {"this_property": ["HSE06 single point with band energies (36 atoms, 18 k-points, bands at 8 k-points): 15 s on 16 vCPUs (AMD EPYC).", "r²SCAN+rVV10 single point with independent-particle optics (36 atoms, 40 k-points, 20-point k-mesh for the optics, 143 bands, k·p interpolation between the k-points): 28 s on 16 vCPUs (AMD EPYC).", "r²SCAN+rVV10 single point with independent-particle optics (36 atoms, 40 k-points, 1 k-point for the optics, 68 empty bands): 16 s on 16 vCPUs (AMD EPYC).", "Together these used 16 vCPU-minutes."]}}